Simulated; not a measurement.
{"formula": "Sc3ZnO", "space_group": "P6_3/m", "property": "plasma frequency and Fermi velocity", "method": {"name": "r²SCAN", "program": "The DFT code and BoltzTraP2 26.3.1", "known_error": "In our tests on 28 metals, its plasma frequencies missed the measured ones by 13% in the median and were mostly too high, most of all in the magnets Fe and FeSn, at 1.7 and 2.6 times the measured."}, "notes": ["BoltzTraP2 interpolated the bands from 975 irreducible k-points. The sums over the Fermi surface are at 300 K, without spin–orbit coupling. The plasma frequency is Drude's, unscreened. All electrons are taken to have one mean free path λ, which isn't calculated. Correlations that make electrons heavier are left out.", "These are the figures of the magnetic order that is given, and can change much with that order.", "The remaining notes are on the crystal's structure and ground state.", "r²SCAN can give a metal moments that are too large, or that the real one lacks, and can choose the wrong order."], "caution": "Some of these results are doubtful; see the notes after them.", "values": {"plasma_frequency_eV": 1.3, "rms_fermi_velocity_1e5_m_per_s": 2.05, "resistivity_times_mean_free_path_1e-16_ohm_m2": 64.4, "lowest_plasma_frequency_eV": 1.18, "highest_plasma_frequency_eV": 1.53, "resistivity_times_mean_free_path_along_best_axis_1e-16_ohm_m2": 55.1, "resistivity_times_mean_free_path_along_worst_axis_1e-16_ohm_m2": 70.3, "spin_polarisation_of_current_percent": 76}, "structure": {"cell": {"a": 6.107, "c": 5.167}, "sites": [["Sc", "6h", 0.3364, 0.1336, 0.25], ["Zn", "2c", "1/3", "2/3", 0.25], ["O", "2b", 0, 0, 0]], "relaxed_in": "r²SCAN", "starting_structure": "a calculated one from the Alexandria database"}, "ground_state": {"method": "r²SCAN", "program": "dft", "energy_above_hull_meV_per_atom": 62, "magnetic_order": "ferromagnetic", "kind_of_order_is_decided_in_this_method": false}, "notes_on_the_results": {"notes": ["The plasma frequency is 1.18 eV in the ab plane and 1.53 along c, with a root mean square of 1.30.", "The resistivity times λ is 70.3 × 10⁻¹⁶ Ω m² in the ab plane and 55.1 along c, with a harmonic mean of 64.4.", "The mean plasma frequency is 1.22 eV for the majority spin and 0.45 eV for the minority spin, which add in squares. In these sums the two spins have 0.24 and 0.02 states per eV and atom, with root-mean-square velocities of 2.01 and 2.57 × 10⁵ m/s. With one relaxation time, the current's spin polarisation is 76%, in favour of the majority spin.", "In this method it has few carriers, whose number rests on a slight overlap of the bands, so these figures are only rough.", "The remaining notes are on the crystal's structure and ground state.", "The crystal lies 62 meV per atom above another structure of this formula, one from OQMD in space group Pm-3m.", "The magnetic order is undecided, since a rougher run with opposed spins, which are slight within the atomic spheres, ended near or below parallel spins and wasn't followed up."]}, "run_times": {"this_property": ["r²SCAN single point with band energies, 7 runs (10 atoms, 640 k-points, spin-polarised): from 13 s (bands at 60 k-points) to 48 s (bands at 975 k-points) on 16 vCPUs (AMD EPYC), summing to 2.9 min.", "BoltzTraP2, band interpolation and Boltzmann transport, 4 runs (10 atoms, 15 bands): from 6 s (60 irreducible k-points) to 14 s (975 irreducible k-points) on 4 vCPUs (AMD EPYC), summing to 32 s.", "Together these used 48 vCPU-minutes."]}}